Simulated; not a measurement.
{"series": "Si on the C site of 4H-SiC in a stack of SiO₂ on the polar faces of 4H-SiC, by its depth at interface 2, the C face, (000-1), of 4H-SiC under SiO₂", "what_changes": "its depth, and with it the local bonds and strain, and the potential of any built-in field, which in a glass is an accident of this small cell", "about": "These values are gathered from the members' own records, and the series may have further members that aren't given here. A pair of members is compared in the methods that have both. The methods disagree on it if two put it in opposite orders, each by more than any stated margin, and it's otherwise too close to tell if one is within that margin. Signs are counted likewise. A percentage is null where the mean size is within the margin. Agreement between methods doesn't show that they're right.", "quantities": [{"quantity": "the level +2/+1, in eV over the valence edge of 4H-SiC", "methods_and_checks": ["Plane-wave PAW DFT, with waves that fade out about a cutoff of 510 eV and end at 561, the one k-point (¼, ¼, ¼) and 0.01 eV of Gaussian smearing. The meta-GGA r²SCAN and the screened hybrid HSE06 each relaxed all the atoms, at a fixed lattice. Each cell is a periodic stack of 200 to 350 atoms or so, and a charge's images are corrected for in a model of layered dielectrics. Each charge has the lowest form that a search found near that site with the charge kept at the defect. Where a level lies outside the stack's gap, one of its charges is only metastable, and may lie several eV over a form that gives its carrier to the bands. A layer's band edges are calculated apart, in the same functional on a k-mesh, and lined up by the potential at its inner atoms. They are the bulk material's, and lack a thin layer's confinement, though a monolayer's are those of the lone sheet. A crystal's have r²SCAN's shift from spin–orbit coupling, which nothing else has, and a glass's lie in the tails of its bands. Against 10 measured levels of dangling bonds at Si and SiC under SiO₂, HSE06 was 0.58 eV off on average (28% of the gap). That failed our check, as it did no better between like cases than predicting no change. On Si its +1/0 levels were on average 0.31 eV too low (28%), and its 0/−1 levels 0.13 eV too high (12%). On SiC those of a C adatom over a second-layer C, which may not be the measured centre, were 2.01 eV too high (62%). On the hollow site, which was tried afterwards, its +1/0 level was 0.43 eV too low (13%), and its 0/−1 level 0.92 eV too high (28%). Against 46 measured levels of main-group defects in bulk crystals, placed in the middle of such stacks' channels, HSE06 gave a value for 43, and was 0.13 eV off on average (7% of the gap). That missed our marks, but beat predicting no change between like cases. Against 24 measured levels of transition metals placed likewise, HSE06 was 0.18 eV off on average (13% of the gap). That passed our check. Against 9 measured levels in insulators, which are less surely assigned, HSE06 gave a value for 7, and was 0.54 eV off on average (8% of the insulator's calculated gap), mostly too low. That missed our marks, but beat predicting no change between like cases. Against 36 measured valence offsets at insulators, HSE06 was 0.73 eV off on average (36% of their size), mostly too low. That missed our marks, but beat predicting no change between like cases. HSE06's isotropic hyperfine couplings were a median of 22% from 9 measured ones. That missed our marks, but beat predicting no change between like cases."], "members": [{"member": "0.4 Å into the 4H-SiC from interface 2, the C face, (000-1), of 4H-SiC under SiO₂ (at C8, which was bonded to four Si)", "note": "In HSE06 these atoms have left their sites in the clean stack, by up to 2.0 Å: in charge +2 and −2, Si209. The energies and levels of such a charge include that rearrangement. A cell of twice the area moves HSE06's energy of charge −2 by +0.31 eV, so the values aren't converged to better than that.", "HSE06": -1.06, "HISS": -1.02, "TASK": -1.85, "r²SCAN": -1.5}, {"member": "3.0 Å into the 4H-SiC from interface 2, the C face, (000-1), of 4H-SiC under SiO₂ (at C35, which was bonded to four Si)", "note": "In HSE06 these atoms have left their sites in the clean stack, by up to 1.8 Å: in charge +2, Si20. The energies and levels of such a charge include that rearrangement.", "HSE06": -0.11, "HISS": 0.05, "TASK": -0.35, "r²SCAN": -0.57}, {"member": "5.8 Å into the 4H-SiC from interface 2, the C face, (000-1), of 4H-SiC under SiO₂ (at C69, which was bonded to four Si)", "HSE06": -0.24, "HISS": -0.24, "TASK": -0.36, "r²SCAN": -0.3}], "agreement": {"margin": 0.05, "HISS against HSE06": {"on_each_member's_sign": {"agree": 2, "disagree": 0, "too_close_to_tell": 1}, "on_each_pair's_order": {"agree": 3, "disagree": 0}, "mean_difference": 0.0667, "mean_absolute_difference_as_percent_of_the_mean_size": 14.2, "mean_absolute_difference_in_changes_between_members_as_percent_of_their_mean_size": 16.8}, "TASK against HSE06": {"on_each_member's_sign": {"agree": 3, "disagree": 0}, "on_each_pair's_order": {"agree": 2, "disagree": 0, "too_close_to_tell": 1}, "mean_difference": -0.383, "mean_absolute_difference_as_percent_of_the_mean_size": 81.6, "mean_absolute_difference_in_changes_between_members_as_percent_of_their_mean_size": 70.5}, "r²SCAN against HSE06": {"on_each_member's_sign": {"agree": 3, "disagree": 0}, "on_each_pair's_order": {"agree": 2, "disagree": 1}, "mean_difference": -0.32, "mean_absolute_difference_as_percent_of_the_mean_size": 68.1, "mean_absolute_difference_in_changes_between_members_as_percent_of_their_mean_size": 42.1}}}, {"quantity": "the level +1/0, in eV over the valence edge of 4H-SiC", "methods_and_checks": ["Plane-wave PAW DFT, with waves that fade out about a cutoff of 510 eV and end at 561, the one k-point (¼, ¼, ¼) and 0.01 eV of Gaussian smearing. The meta-GGA r²SCAN and the screened hybrid HSE06 each relaxed all the atoms, at a fixed lattice. Each cell is a periodic stack of 200 to 350 atoms or so, and a charge's images are corrected for in a model of layered dielectrics. Each charge has the lowest form that a search found near that site with the charge kept at the defect. Where a level lies outside the stack's gap, one of its charges is only metastable, and may lie several eV over a form that gives its carrier to the bands. A layer's band edges are calculated apart, in the same functional on a k-mesh, and lined up by the potential at its inner atoms. They are the bulk material's, and lack a thin layer's confinement, though a monolayer's are those of the lone sheet. A crystal's have r²SCAN's shift from spin–orbit coupling, which nothing else has, and a glass's lie in the tails of its bands. Against 10 measured levels of dangling bonds at Si and SiC under SiO₂, HSE06 was 0.58 eV off on average (28% of the gap). That failed our check, as it did no better between like cases than predicting no change. On Si its +1/0 levels were on average 0.31 eV too low (28%), and its 0/−1 levels 0.13 eV too high (12%). On SiC those of a C adatom over a second-layer C, which may not be the measured centre, were 2.01 eV too high (62%). On the hollow site, which was tried afterwards, its +1/0 level was 0.43 eV too low (13%), and its 0/−1 level 0.92 eV too high (28%). Against 46 measured levels of main-group defects in bulk crystals, placed in the middle of such stacks' channels, HSE06 gave a value for 43, and was 0.13 eV off on average (7% of the gap). That missed our marks, but beat predicting no change between like cases. Against 24 measured levels of transition metals placed likewise, HSE06 was 0.18 eV off on average (13% of the gap). That passed our check. Against 9 measured levels in insulators, which are less surely assigned, HSE06 gave a value for 7, and was 0.54 eV off on average (8% of the insulator's calculated gap), mostly too low. That missed our marks, but beat predicting no change between like cases. Against 36 measured valence offsets at insulators, HSE06 was 0.73 eV off on average (36% of their size), mostly too low. That missed our marks, but beat predicting no change between like cases. HSE06's isotropic hyperfine couplings were a median of 22% from 9 measured ones. That missed our marks, but beat predicting no change between like cases."], "members": [{"member": "0.4 Å into the 4H-SiC from interface 2, the C face, (000-1), of 4H-SiC under SiO₂ (at C8, which was bonded to four Si)", "note": "In HSE06 these atoms have left their sites in the clean stack, by up to 2.0 Å: in charge +2 and −2, Si209. The energies and levels of such a charge include that rearrangement. A cell of twice the area moves HSE06's energy of charge −2 by +0.31 eV, so the values aren't converged to better than that.", "HSE06": 0.37, "HISS": 0.48, "TASK": 0.2, "r²SCAN": 0.15}, {"member": "3.0 Å into the 4H-SiC from interface 2, the C face, (000-1), of 4H-SiC under SiO₂ (at C35, which was bonded to four Si)", "note": "In HSE06 these atoms have left their sites in the clean stack, by up to 1.8 Å: in charge +2, Si20. The energies and levels of such a charge include that rearrangement.", "HSE06": 0.33, "HISS": 0.45, "TASK": 0.14, "r²SCAN": 0.12}, {"member": "5.8 Å into the 4H-SiC from interface 2, the C face, (000-1), of 4H-SiC under SiO₂ (at C69, which was bonded to four Si)", "HSE06": 0.33, "HISS": 0.46, "TASK": 0.14, "r²SCAN": 0.11}], "agreement": {"margin": 0.05, "HISS against HSE06": {"on_each_member's_sign": {"agree": 3, "disagree": 0}, "on_each_pair's_order": {"agree": 0, "disagree": 0, "too_close_to_tell": 3}, "mean_difference": 0.12, "mean_absolute_difference_as_percent_of_the_mean_size": 35.0, "mean_absolute_difference_in_changes_between_members_as_percent_of_their_mean_size": null}, "TASK against HSE06": {"on_each_member's_sign": {"agree": 3, "disagree": 0}, "on_each_pair's_order": {"agree": 0, "disagree": 0, "too_close_to_tell": 3}, "mean_difference": -0.183, "mean_absolute_difference_as_percent_of_the_mean_size": 53.4, "mean_absolute_difference_in_changes_between_members_as_percent_of_their_mean_size": null}, "r²SCAN against HSE06": {"on_each_member's_sign": {"agree": 3, "disagree": 0}, "on_each_pair's_order": {"agree": 0, "disagree": 0, "too_close_to_tell": 3}, "mean_difference": -0.217, "mean_absolute_difference_as_percent_of_the_mean_size": 63.1, "mean_absolute_difference_in_changes_between_members_as_percent_of_their_mean_size": null}}}, {"quantity": "the level 0/−1, in eV over the valence edge of 4H-SiC", "methods_and_checks": ["Plane-wave PAW DFT, with waves that fade out about a cutoff of 510 eV and end at 561, the one k-point (¼, ¼, ¼) and 0.01 eV of Gaussian smearing. The meta-GGA r²SCAN and the screened hybrid HSE06 each relaxed all the atoms, at a fixed lattice. Each cell is a periodic stack of 200 to 350 atoms or so, and a charge's images are corrected for in a model of layered dielectrics. Each charge has the lowest form that a search found near that site with the charge kept at the defect. Where a level lies outside the stack's gap, one of its charges is only metastable, and may lie several eV over a form that gives its carrier to the bands. A layer's band edges are calculated apart, in the same functional on a k-mesh, and lined up by the potential at its inner atoms. They are the bulk material's, and lack a thin layer's confinement, though a monolayer's are those of the lone sheet. A crystal's have r²SCAN's shift from spin–orbit coupling, which nothing else has, and a glass's lie in the tails of its bands. Against 10 measured levels of dangling bonds at Si and SiC under SiO₂, HSE06 was 0.58 eV off on average (28% of the gap). That failed our check, as it did no better between like cases than predicting no change. On Si its +1/0 levels were on average 0.31 eV too low (28%), and its 0/−1 levels 0.13 eV too high (12%). On SiC those of a C adatom over a second-layer C, which may not be the measured centre, were 2.01 eV too high (62%). On the hollow site, which was tried afterwards, its +1/0 level was 0.43 eV too low (13%), and its 0/−1 level 0.92 eV too high (28%). Against 46 measured levels of main-group defects in bulk crystals, placed in the middle of such stacks' channels, HSE06 gave a value for 43, and was 0.13 eV off on average (7% of the gap). That missed our marks, but beat predicting no change between like cases. Against 24 measured levels of transition metals placed likewise, HSE06 was 0.18 eV off on average (13% of the gap). That passed our check. Against 9 measured levels in insulators, which are less surely assigned, HSE06 gave a value for 7, and was 0.54 eV off on average (8% of the insulator's calculated gap), mostly too low. That missed our marks, but beat predicting no change between like cases. Against 36 measured valence offsets at insulators, HSE06 was 0.73 eV off on average (36% of their size), mostly too low. That missed our marks, but beat predicting no change between like cases. HSE06's isotropic hyperfine couplings were a median of 22% from 9 measured ones. That missed our marks, but beat predicting no change between like cases."], "members": [{"member": "0.4 Å into the 4H-SiC from interface 2, the C face, (000-1), of 4H-SiC under SiO₂ (at C8, which was bonded to four Si)", "note": "In HSE06 these two charges are never the lowest together. In HSE06 these atoms have left their sites in the clean stack, by up to 2.0 Å: in charge +2 and −2, Si209. The energies and levels of such a charge include that rearrangement. A cell of twice the area moves HSE06's energy of charge −2 by +0.31 eV, so the values aren't converged to better than that.", "HSE06": 4.7, "HISS": 5.19, "TASK": 4.69, "r²SCAN": 4.13}, {"member": "3.0 Å into the 4H-SiC from interface 2, the C face, (000-1), of 4H-SiC under SiO₂ (at C35, which was bonded to four Si)", "note": "In HSE06 these two charges are never the lowest together. In HSE06 these atoms have left their sites in the clean stack, by up to 1.8 Å: in charge +2, Si20. The energies and levels of such a charge include that rearrangement.", "HSE06": 3.58, "HISS": 3.93, "TASK": 2.91, "r²SCAN": 2.89}], "agreement": {"margin": 0.05, "HISS against HSE06": {"on_each_member's_sign": {"agree": 2, "disagree": 0}, "on_each_pair's_order": {"agree": 1, "disagree": 0}, "mean_difference": 0.42, "mean_absolute_difference_as_percent_of_the_mean_size": 10.1, "mean_absolute_difference_in_changes_between_members_as_percent_of_their_mean_size": 12.5}, "TASK against HSE06": {"on_each_member's_sign": {"agree": 2, "disagree": 0}, "on_each_pair's_order": {"agree": 1, "disagree": 0}, "mean_difference": -0.34, "mean_absolute_difference_as_percent_of_the_mean_size": 8.2, "mean_absolute_difference_in_changes_between_members_as_percent_of_their_mean_size": 58.9}, "r²SCAN against HSE06": {"on_each_member's_sign": {"agree": 2, "disagree": 0}, "on_each_pair's_order": {"agree": 1, "disagree": 0}, "mean_difference": -0.63, "mean_absolute_difference_as_percent_of_the_mean_size": 15.2, "mean_absolute_difference_in_changes_between_members_as_percent_of_their_mean_size": 10.7}}}, {"quantity": "the level 0/−2, in eV over the valence edge of 4H-SiC", "methods_and_checks": ["Plane-wave PAW DFT, with waves that fade out about a cutoff of 510 eV and end at 561, the one k-point (¼, ¼, ¼) and 0.01 eV of Gaussian smearing. The meta-GGA r²SCAN and the screened hybrid HSE06 each relaxed all the atoms, at a fixed lattice. Each cell is a periodic stack of 200 to 350 atoms or so, and a charge's images are corrected for in a model of layered dielectrics. Each charge has the lowest form that a search found near that site with the charge kept at the defect. Where a level lies outside the stack's gap, one of its charges is only metastable, and may lie several eV over a form that gives its carrier to the bands. A layer's band edges are calculated apart, in the same functional on a k-mesh, and lined up by the potential at its inner atoms. They are the bulk material's, and lack a thin layer's confinement, though a monolayer's are those of the lone sheet. A crystal's have r²SCAN's shift from spin–orbit coupling, which nothing else has, and a glass's lie in the tails of its bands. Against 10 measured levels of dangling bonds at Si and SiC under SiO₂, HSE06 was 0.58 eV off on average (28% of the gap). That failed our check, as it did no better between like cases than predicting no change. On Si its +1/0 levels were on average 0.31 eV too low (28%), and its 0/−1 levels 0.13 eV too high (12%). On SiC those of a C adatom over a second-layer C, which may not be the measured centre, were 2.01 eV too high (62%). On the hollow site, which was tried afterwards, its +1/0 level was 0.43 eV too low (13%), and its 0/−1 level 0.92 eV too high (28%). Against 46 measured levels of main-group defects in bulk crystals, placed in the middle of such stacks' channels, HSE06 gave a value for 43, and was 0.13 eV off on average (7% of the gap). That missed our marks, but beat predicting no change between like cases. Against 24 measured levels of transition metals placed likewise, HSE06 was 0.18 eV off on average (13% of the gap). That passed our check. Against 9 measured levels in insulators, which are less surely assigned, HSE06 gave a value for 7, and was 0.54 eV off on average (8% of the insulator's calculated gap), mostly too low. That missed our marks, but beat predicting no change between like cases. Against 36 measured valence offsets at insulators, HSE06 was 0.73 eV off on average (36% of their size), mostly too low. That missed our marks, but beat predicting no change between like cases. HSE06's isotropic hyperfine couplings were a median of 22% from 9 measured ones. That missed our marks, but beat predicting no change between like cases."], "members": [{"member": "0.4 Å into the 4H-SiC from interface 2, the C face, (000-1), of 4H-SiC under SiO₂ (at C8, which was bonded to four Si)", "note": "In HSE06 these atoms have left their sites in the clean stack, by up to 2.0 Å: in charge +2 and −2, Si209. The energies and levels of such a charge include that rearrangement. A cell of twice the area moves HSE06's energy of charge −2 by +0.31 eV, so the values aren't converged to better than that.", "HSE06": 3.75, "HISS": 4.27, "TASK": 3.62, "r²SCAN": 3.27}, {"member": "3.0 Å into the 4H-SiC from interface 2, the C face, (000-1), of 4H-SiC under SiO₂ (at C35, which was bonded to four Si)", "note": "In HSE06 these atoms have left their sites in the clean stack, by up to 1.8 Å: in charge +2, Si20. The energies and levels of such a charge include that rearrangement.", "HSE06": 3.3, "HISS": 3.67, "TASK": 2.81, "r²SCAN": 2.76}], "agreement": {"margin": 0.05, "HISS against HSE06": {"on_each_member's_sign": {"agree": 2, "disagree": 0}, "on_each_pair's_order": {"agree": 1, "disagree": 0}, "mean_difference": 0.445, "mean_absolute_difference_as_percent_of_the_mean_size": 12.6, "mean_absolute_difference_in_changes_between_members_as_percent_of_their_mean_size": 33.3}, "TASK against HSE06": {"on_each_member's_sign": {"agree": 2, "disagree": 0}, "on_each_pair's_order": {"agree": 1, "disagree": 0}, "mean_difference": -0.31, "mean_absolute_difference_as_percent_of_the_mean_size": 8.8, "mean_absolute_difference_in_changes_between_members_as_percent_of_their_mean_size": 80.0}, "r²SCAN against HSE06": {"on_each_member's_sign": {"agree": 2, "disagree": 0}, "on_each_pair's_order": {"agree": 1, "disagree": 0}, "mean_difference": -0.51, "mean_absolute_difference_as_percent_of_the_mean_size": 14.5, "mean_absolute_difference_in_changes_between_members_as_percent_of_their_mean_size": 13.3}}}, {"quantity": "the level −1/−2, in eV over the valence edge of 4H-SiC", "methods_and_checks": ["Plane-wave PAW DFT, with waves that fade out about a cutoff of 510 eV and end at 561, the one k-point (¼, ¼, ¼) and 0.01 eV of Gaussian smearing. The meta-GGA r²SCAN and the screened hybrid HSE06 each relaxed all the atoms, at a fixed lattice. Each cell is a periodic stack of 200 to 350 atoms or so, and a charge's images are corrected for in a model of layered dielectrics. Each charge has the lowest form that a search found near that site with the charge kept at the defect. Where a level lies outside the stack's gap, one of its charges is only metastable, and may lie several eV over a form that gives its carrier to the bands. A layer's band edges are calculated apart, in the same functional on a k-mesh, and lined up by the potential at its inner atoms. They are the bulk material's, and lack a thin layer's confinement, though a monolayer's are those of the lone sheet. A crystal's have r²SCAN's shift from spin–orbit coupling, which nothing else has, and a glass's lie in the tails of its bands. Against 10 measured levels of dangling bonds at Si and SiC under SiO₂, HSE06 was 0.58 eV off on average (28% of the gap). That failed our check, as it did no better between like cases than predicting no change. On Si its +1/0 levels were on average 0.31 eV too low (28%), and its 0/−1 levels 0.13 eV too high (12%). On SiC those of a C adatom over a second-layer C, which may not be the measured centre, were 2.01 eV too high (62%). On the hollow site, which was tried afterwards, its +1/0 level was 0.43 eV too low (13%), and its 0/−1 level 0.92 eV too high (28%). Against 46 measured levels of main-group defects in bulk crystals, placed in the middle of such stacks' channels, HSE06 gave a value for 43, and was 0.13 eV off on average (7% of the gap). That missed our marks, but beat predicting no change between like cases. Against 24 measured levels of transition metals placed likewise, HSE06 was 0.18 eV off on average (13% of the gap). That passed our check. Against 9 measured levels in insulators, which are less surely assigned, HSE06 gave a value for 7, and was 0.54 eV off on average (8% of the insulator's calculated gap), mostly too low. That missed our marks, but beat predicting no change between like cases. Against 36 measured valence offsets at insulators, HSE06 was 0.73 eV off on average (36% of their size), mostly too low. That missed our marks, but beat predicting no change between like cases. HSE06's isotropic hyperfine couplings were a median of 22% from 9 measured ones. That missed our marks, but beat predicting no change between like cases."], "members": [{"member": "0.4 Å into the 4H-SiC from interface 2, the C face, (000-1), of 4H-SiC under SiO₂ (at C8, which was bonded to four Si)", "note": "In HSE06 these two charges are never the lowest together. In HSE06 these atoms have left their sites in the clean stack, by up to 2.0 Å: in charge +2 and −2, Si209. The energies and levels of such a charge include that rearrangement. A cell of twice the area moves HSE06's energy of charge −2 by +0.31 eV, so the values aren't converged to better than that.", "HSE06": 2.79, "HISS": 3.35, "TASK": 2.55, "r²SCAN": 2.4}, {"member": "3.0 Å into the 4H-SiC from interface 2, the C face, (000-1), of 4H-SiC under SiO₂ (at C35, which was bonded to four Si)", "note": "In HSE06 these two charges are never the lowest together. In HSE06 these atoms have left their sites in the clean stack, by up to 1.8 Å: in charge +2, Si20. The energies and levels of such a charge include that rearrangement.", "HSE06": 3.01, "HISS": 3.42, "TASK": 2.7, "r²SCAN": 2.62}], "agreement": {"margin": 0.05, "HISS against HSE06": {"on_each_member's_sign": {"agree": 2, "disagree": 0}, "on_each_pair's_order": {"agree": 1, "disagree": 0}, "mean_difference": 0.485, "mean_absolute_difference_as_percent_of_the_mean_size": 16.7, "mean_absolute_difference_in_changes_between_members_as_percent_of_their_mean_size": 68.2}, "TASK against HSE06": {"on_each_member's_sign": {"agree": 2, "disagree": 0}, "on_each_pair's_order": {"agree": 1, "disagree": 0}, "mean_difference": -0.275, "mean_absolute_difference_as_percent_of_the_mean_size": 9.5, "mean_absolute_difference_in_changes_between_members_as_percent_of_their_mean_size": 31.8}, "r²SCAN against HSE06": {"on_each_member's_sign": {"agree": 2, "disagree": 0}, "on_each_pair's_order": {"agree": 1, "disagree": 0}, "mean_difference": -0.39, "mean_absolute_difference_as_percent_of_the_mean_size": 13.4, "mean_absolute_difference_in_changes_between_members_as_percent_of_their_mean_size": 0.0}}}, {"quantity": "the formation energy of charge +2, in eV, with atoms exchanged with their elements and the Fermi level at the valence edge of 4H-SiC", "methods_and_checks": ["Plane-wave PAW DFT, with waves that fade out about a cutoff of 510 eV and end at 561, the one k-point (¼, ¼, ¼) and 0.01 eV of Gaussian smearing. The meta-GGA r²SCAN and the screened hybrid HSE06 each relaxed all the atoms, at a fixed lattice. Each cell is a periodic stack of 200 to 350 atoms or so, and a charge's images are corrected for in a model of layered dielectrics. Each charge has the lowest form that a search found near that site with the charge kept at the defect. Where a level lies outside the stack's gap, one of its charges is only metastable, and may lie several eV over a form that gives its carrier to the bands. A layer's band edges are calculated apart, in the same functional on a k-mesh, and lined up by the potential at its inner atoms. They are the bulk material's, and lack a thin layer's confinement, though a monolayer's are those of the lone sheet. A crystal's have r²SCAN's shift from spin–orbit coupling, which nothing else has, and a glass's lie in the tails of its bands. Against 10 measured levels of dangling bonds at Si and SiC under SiO₂, HSE06 was 0.58 eV off on average (28% of the gap). That failed our check, as it did no better between like cases than predicting no change. On Si its +1/0 levels were on average 0.31 eV too low (28%), and its 0/−1 levels 0.13 eV too high (12%). On SiC those of a C adatom over a second-layer C, which may not be the measured centre, were 2.01 eV too high (62%). On the hollow site, which was tried afterwards, its +1/0 level was 0.43 eV too low (13%), and its 0/−1 level 0.92 eV too high (28%). Against 46 measured levels of main-group defects in bulk crystals, placed in the middle of such stacks' channels, HSE06 gave a value for 43, and was 0.13 eV off on average (7% of the gap). That missed our marks, but beat predicting no change between like cases. Against 24 measured levels of transition metals placed likewise, HSE06 was 0.18 eV off on average (13% of the gap). That passed our check. Against 9 measured levels in insulators, which are less surely assigned, HSE06 gave a value for 7, and was 0.54 eV off on average (8% of the insulator's calculated gap), mostly too low. That missed our marks, but beat predicting no change between like cases. Against 36 measured valence offsets at insulators, HSE06 was 0.73 eV off on average (36% of their size), mostly too low. That missed our marks, but beat predicting no change between like cases. HSE06's isotropic hyperfine couplings were a median of 22% from 9 measured ones. That missed our marks, but beat predicting no change between like cases."], "members": [{"member": "0.4 Å into the 4H-SiC from interface 2, the C face, (000-1), of 4H-SiC under SiO₂ (at C8, which was bonded to four Si)", "note": "In HSE06 these atoms have left their sites in the clean stack, by up to 2.0 Å: in charge +2 and −2, Si209. The energies and levels of such a charge include that rearrangement. A cell of twice the area moves HSE06's energy of charge −2 by +0.31 eV, so the values aren't converged to better than that.", "HSE06": 4.07, "HISS": 3.95, "r²SCAN": 4.87}, {"member": "3.0 Å into the 4H-SiC from interface 2, the C face, (000-1), of 4H-SiC under SiO₂ (at C35, which was bonded to four Si)", "note": "In HSE06 these atoms have left their sites in the clean stack, by up to 1.8 Å: in charge +2, Si20. The energies and levels of such a charge include that rearrangement.", "HSE06": 2.99, "HISS": 2.83, "r²SCAN": 3.79}, {"member": "5.8 Å into the 4H-SiC from interface 2, the C face, (000-1), of 4H-SiC under SiO₂ (at C69, which was bonded to four Si)", "HSE06": 4.11, "HISS": 4.12, "r²SCAN": 4.5}], "agreement": {"margin": 0.05, "all methods": {"on_each_member's_sign": {"agree": 3, "disagree": 0}, "on_each_pair's_order": {"agree": 2, "disagree": 1}}, "HISS against HSE06": {"on_each_member's_sign": {"agree": 3, "disagree": 0}, "on_each_pair's_order": {"agree": 2, "disagree": 0, "too_close_to_tell": 1}, "mean_difference": -0.09, "mean_absolute_difference_as_percent_of_the_mean_size": 2.6, "mean_absolute_difference_in_changes_between_members_as_percent_of_their_mean_size": 15.2}, "r²SCAN against HSE06": {"on_each_member's_sign": {"agree": 3, "disagree": 0}, "on_each_pair's_order": {"agree": 2, "disagree": 0, "too_close_to_tell": 1}, "mean_difference": 0.663, "mean_absolute_difference_as_percent_of_the_mean_size": 17.8, "mean_absolute_difference_in_changes_between_members_as_percent_of_their_mean_size": 36.6}}}, {"quantity": "the formation energy of charge +1, in eV, with atoms exchanged with their elements and the Fermi level at the valence edge of 4H-SiC", "methods_and_checks": ["Plane-wave PAW DFT, with waves that fade out about a cutoff of 510 eV and end at 561, the one k-point (¼, ¼, ¼) and 0.01 eV of Gaussian smearing. The meta-GGA r²SCAN and the screened hybrid HSE06 each relaxed all the atoms, at a fixed lattice. Each cell is a periodic stack of 200 to 350 atoms or so, and a charge's images are corrected for in a model of layered dielectrics. Each charge has the lowest form that a search found near that site with the charge kept at the defect. Where a level lies outside the stack's gap, one of its charges is only metastable, and may lie several eV over a form that gives its carrier to the bands. A layer's band edges are calculated apart, in the same functional on a k-mesh, and lined up by the potential at its inner atoms. They are the bulk material's, and lack a thin layer's confinement, though a monolayer's are those of the lone sheet. A crystal's have r²SCAN's shift from spin–orbit coupling, which nothing else has, and a glass's lie in the tails of its bands. Against 10 measured levels of dangling bonds at Si and SiC under SiO₂, HSE06 was 0.58 eV off on average (28% of the gap). That failed our check, as it did no better between like cases than predicting no change. On Si its +1/0 levels were on average 0.31 eV too low (28%), and its 0/−1 levels 0.13 eV too high (12%). On SiC those of a C adatom over a second-layer C, which may not be the measured centre, were 2.01 eV too high (62%). On the hollow site, which was tried afterwards, its +1/0 level was 0.43 eV too low (13%), and its 0/−1 level 0.92 eV too high (28%). Against 46 measured levels of main-group defects in bulk crystals, placed in the middle of such stacks' channels, HSE06 gave a value for 43, and was 0.13 eV off on average (7% of the gap). That missed our marks, but beat predicting no change between like cases. Against 24 measured levels of transition metals placed likewise, HSE06 was 0.18 eV off on average (13% of the gap). That passed our check. Against 9 measured levels in insulators, which are less surely assigned, HSE06 gave a value for 7, and was 0.54 eV off on average (8% of the insulator's calculated gap), mostly too low. That missed our marks, but beat predicting no change between like cases. Against 36 measured valence offsets at insulators, HSE06 was 0.73 eV off on average (36% of their size), mostly too low. That missed our marks, but beat predicting no change between like cases. HSE06's isotropic hyperfine couplings were a median of 22% from 9 measured ones. That missed our marks, but beat predicting no change between like cases."], "members": [{"member": "0.4 Å into the 4H-SiC from interface 2, the C face, (000-1), of 4H-SiC under SiO₂ (at C8, which was bonded to four Si)", "note": "In HSE06 these atoms have left their sites in the clean stack, by up to 2.0 Å: in charge +2 and −2, Si209. The energies and levels of such a charge include that rearrangement. A cell of twice the area moves HSE06's energy of charge −2 by +0.31 eV, so the values aren't converged to better than that.", "HSE06": 3.01, "HISS": 2.93, "r²SCAN": 3.37}, {"member": "3.0 Å into the 4H-SiC from interface 2, the C face, (000-1), of 4H-SiC under SiO₂ (at C35, which was bonded to four Si)", "note": "In HSE06 these atoms have left their sites in the clean stack, by up to 1.8 Å: in charge +2, Si20. The energies and levels of such a charge include that rearrangement.", "HSE06": 2.89, "HISS": 2.87, "r²SCAN": 3.21}, {"member": "5.8 Å into the 4H-SiC from interface 2, the C face, (000-1), of 4H-SiC under SiO₂ (at C69, which was bonded to four Si)", "HSE06": 3.87, "HISS": 3.89, "r²SCAN": 4.2}], "agreement": {"margin": 0.05, "all methods": {"on_each_member's_sign": {"agree": 3, "disagree": 0}, "on_each_pair's_order": {"agree": 3, "disagree": 0}}, "HISS against HSE06": {"on_each_member's_sign": {"agree": 3, "disagree": 0}, "on_each_pair's_order": {"agree": 3, "disagree": 0}, "mean_difference": -0.0267, "mean_absolute_difference_as_percent_of_the_mean_size": 1.2, "mean_absolute_difference_in_changes_between_members_as_percent_of_their_mean_size": 10.2}, "r²SCAN against HSE06": {"on_each_member's_sign": {"agree": 3, "disagree": 0}, "on_each_pair's_order": {"agree": 3, "disagree": 0}, "mean_difference": 0.337, "mean_absolute_difference_as_percent_of_the_mean_size": 10.3, "mean_absolute_difference_in_changes_between_members_as_percent_of_their_mean_size": 4.1}}}, {"quantity": "the formation energy of charge 0, in eV, with atoms exchanged with their elements", "methods_and_checks": ["Plane-wave PAW DFT, with waves that fade out about a cutoff of 510 eV and end at 561, the one k-point (¼, ¼, ¼) and 0.01 eV of Gaussian smearing. The meta-GGA r²SCAN and the screened hybrid HSE06 each relaxed all the atoms, at a fixed lattice. Each cell is a periodic stack of 200 to 350 atoms or so, and a charge's images are corrected for in a model of layered dielectrics. Each charge has the lowest form that a search found near that site with the charge kept at the defect. Where a level lies outside the stack's gap, one of its charges is only metastable, and may lie several eV over a form that gives its carrier to the bands. A layer's band edges are calculated apart, in the same functional on a k-mesh, and lined up by the potential at its inner atoms. They are the bulk material's, and lack a thin layer's confinement, though a monolayer's are those of the lone sheet. A crystal's have r²SCAN's shift from spin–orbit coupling, which nothing else has, and a glass's lie in the tails of its bands. Against 10 measured levels of dangling bonds at Si and SiC under SiO₂, HSE06 was 0.58 eV off on average (28% of the gap). That failed our check, as it did no better between like cases than predicting no change. On Si its +1/0 levels were on average 0.31 eV too low (28%), and its 0/−1 levels 0.13 eV too high (12%). On SiC those of a C adatom over a second-layer C, which may not be the measured centre, were 2.01 eV too high (62%). On the hollow site, which was tried afterwards, its +1/0 level was 0.43 eV too low (13%), and its 0/−1 level 0.92 eV too high (28%). Against 46 measured levels of main-group defects in bulk crystals, placed in the middle of such stacks' channels, HSE06 gave a value for 43, and was 0.13 eV off on average (7% of the gap). That missed our marks, but beat predicting no change between like cases. Against 24 measured levels of transition metals placed likewise, HSE06 was 0.18 eV off on average (13% of the gap). That passed our check. Against 9 measured levels in insulators, which are less surely assigned, HSE06 gave a value for 7, and was 0.54 eV off on average (8% of the insulator's calculated gap), mostly too low. That missed our marks, but beat predicting no change between like cases. Against 36 measured valence offsets at insulators, HSE06 was 0.73 eV off on average (36% of their size), mostly too low. That missed our marks, but beat predicting no change between like cases. HSE06's isotropic hyperfine couplings were a median of 22% from 9 measured ones. That missed our marks, but beat predicting no change between like cases."], "members": [{"member": "0.4 Å into the 4H-SiC from interface 2, the C face, (000-1), of 4H-SiC under SiO₂ (at C8, which was bonded to four Si)", "note": "In HSE06 these atoms have left their sites in the clean stack, by up to 2.0 Å: in charge +2 and −2, Si209. The energies and levels of such a charge include that rearrangement. A cell of twice the area moves HSE06's energy of charge −2 by +0.31 eV, so the values aren't converged to better than that.", "HSE06": 3.39, "HISS": 3.41, "r²SCAN": 3.52}, {"member": "3.0 Å into the 4H-SiC from interface 2, the C face, (000-1), of 4H-SiC under SiO₂ (at C35, which was bonded to four Si)", "note": "In HSE06 these atoms have left their sites in the clean stack, by up to 1.8 Å: in charge +2, Si20. The energies and levels of such a charge include that rearrangement.", "HSE06": 3.21, "HISS": 3.33, "r²SCAN": 3.33}, {"member": "5.8 Å into the 4H-SiC from interface 2, the C face, (000-1), of 4H-SiC under SiO₂ (at C69, which was bonded to four Si)", "HSE06": 4.2, "HISS": 4.35, "r²SCAN": 4.31}], "agreement": {"margin": 0.05, "all methods": {"on_each_member's_sign": {"agree": 3, "disagree": 0}, "on_each_pair's_order": {"agree": 3, "disagree": 0}}, "HISS against HSE06": {"on_each_member's_sign": {"agree": 3, "disagree": 0}, "on_each_pair's_order": {"agree": 3, "disagree": 0}, "mean_difference": 0.0967, "mean_absolute_difference_as_percent_of_the_mean_size": 2.7, "mean_absolute_difference_in_changes_between_members_as_percent_of_their_mean_size": 13.1}, "r²SCAN against HSE06": {"on_each_member's_sign": {"agree": 3, "disagree": 0}, "on_each_pair's_order": {"agree": 3, "disagree": 0}, "mean_difference": 0.12, "mean_absolute_difference_as_percent_of_the_mean_size": 3.3, "mean_absolute_difference_in_changes_between_members_as_percent_of_their_mean_size": 2.0}}}, {"quantity": "the formation energy of charge −1, in eV, with atoms exchanged with their elements and the Fermi level at the valence edge of 4H-SiC", "methods_and_checks": ["Plane-wave PAW DFT, with waves that fade out about a cutoff of 510 eV and end at 561, the one k-point (¼, ¼, ¼) and 0.01 eV of Gaussian smearing. The meta-GGA r²SCAN and the screened hybrid HSE06 each relaxed all the atoms, at a fixed lattice. Each cell is a periodic stack of 200 to 350 atoms or so, and a charge's images are corrected for in a model of layered dielectrics. Each charge has the lowest form that a search found near that site with the charge kept at the defect. Where a level lies outside the stack's gap, one of its charges is only metastable, and may lie several eV over a form that gives its carrier to the bands. A layer's band edges are calculated apart, in the same functional on a k-mesh, and lined up by the potential at its inner atoms. They are the bulk material's, and lack a thin layer's confinement, though a monolayer's are those of the lone sheet. A crystal's have r²SCAN's shift from spin–orbit coupling, which nothing else has, and a glass's lie in the tails of its bands. Against 10 measured levels of dangling bonds at Si and SiC under SiO₂, HSE06 was 0.58 eV off on average (28% of the gap). That failed our check, as it did no better between like cases than predicting no change. On Si its +1/0 levels were on average 0.31 eV too low (28%), and its 0/−1 levels 0.13 eV too high (12%). On SiC those of a C adatom over a second-layer C, which may not be the measured centre, were 2.01 eV too high (62%). On the hollow site, which was tried afterwards, its +1/0 level was 0.43 eV too low (13%), and its 0/−1 level 0.92 eV too high (28%). Against 46 measured levels of main-group defects in bulk crystals, placed in the middle of such stacks' channels, HSE06 gave a value for 43, and was 0.13 eV off on average (7% of the gap). That missed our marks, but beat predicting no change between like cases. Against 24 measured levels of transition metals placed likewise, HSE06 was 0.18 eV off on average (13% of the gap). That passed our check. Against 9 measured levels in insulators, which are less surely assigned, HSE06 gave a value for 7, and was 0.54 eV off on average (8% of the insulator's calculated gap), mostly too low. That missed our marks, but beat predicting no change between like cases. Against 36 measured valence offsets at insulators, HSE06 was 0.73 eV off on average (36% of their size), mostly too low. That missed our marks, but beat predicting no change between like cases. HSE06's isotropic hyperfine couplings were a median of 22% from 9 measured ones. That missed our marks, but beat predicting no change between like cases."], "members": [{"member": "0.4 Å into the 4H-SiC from interface 2, the C face, (000-1), of 4H-SiC under SiO₂ (at C8, which was bonded to four Si)", "note": "In HSE06 these atoms have left their sites in the clean stack, by up to 2.0 Å: in charge +2 and −2, Si209. The energies and levels of such a charge include that rearrangement. A cell of twice the area moves HSE06's energy of charge −2 by +0.31 eV, so the values aren't converged to better than that.", "HSE06": 8.08, "HISS": 8.59, "r²SCAN": 7.66}, {"member": "3.0 Å into the 4H-SiC from interface 2, the C face, (000-1), of 4H-SiC under SiO₂ (at C35, which was bonded to four Si)", "note": "In HSE06 these atoms have left their sites in the clean stack, by up to 1.8 Å: in charge +2, Si20. The energies and levels of such a charge include that rearrangement.", "HSE06": 6.8, "HISS": 7.25, "r²SCAN": 6.22}], "agreement": {"margin": 0.05, "all methods": {"on_each_member's_sign": {"agree": 2, "disagree": 0}, "on_each_pair's_order": {"agree": 1, "disagree": 0}}, "HISS against HSE06": {"on_each_member's_sign": {"agree": 2, "disagree": 0}, "on_each_pair's_order": {"agree": 1, "disagree": 0}, "mean_difference": 0.48, "mean_absolute_difference_as_percent_of_the_mean_size": 6.5, "mean_absolute_difference_in_changes_between_members_as_percent_of_their_mean_size": 4.7}, "r²SCAN against HSE06": {"on_each_member's_sign": {"agree": 2, "disagree": 0}, "on_each_pair's_order": {"agree": 1, "disagree": 0}, "mean_difference": -0.5, "mean_absolute_difference_as_percent_of_the_mean_size": 6.7, "mean_absolute_difference_in_changes_between_members_as_percent_of_their_mean_size": 12.5}}}, {"quantity": "the formation energy of charge −2, in eV, with atoms exchanged with their elements and the Fermi level at the valence edge of 4H-SiC", "methods_and_checks": ["Plane-wave PAW DFT, with waves that fade out about a cutoff of 510 eV and end at 561, the one k-point (¼, ¼, ¼) and 0.01 eV of Gaussian smearing. The meta-GGA r²SCAN and the screened hybrid HSE06 each relaxed all the atoms, at a fixed lattice. Each cell is a periodic stack of 200 to 350 atoms or so, and a charge's images are corrected for in a model of layered dielectrics. Each charge has the lowest form that a search found near that site with the charge kept at the defect. Where a level lies outside the stack's gap, one of its charges is only metastable, and may lie several eV over a form that gives its carrier to the bands. A layer's band edges are calculated apart, in the same functional on a k-mesh, and lined up by the potential at its inner atoms. They are the bulk material's, and lack a thin layer's confinement, though a monolayer's are those of the lone sheet. A crystal's have r²SCAN's shift from spin–orbit coupling, which nothing else has, and a glass's lie in the tails of its bands. Against 10 measured levels of dangling bonds at Si and SiC under SiO₂, HSE06 was 0.58 eV off on average (28% of the gap). That failed our check, as it did no better between like cases than predicting no change. On Si its +1/0 levels were on average 0.31 eV too low (28%), and its 0/−1 levels 0.13 eV too high (12%). On SiC those of a C adatom over a second-layer C, which may not be the measured centre, were 2.01 eV too high (62%). On the hollow site, which was tried afterwards, its +1/0 level was 0.43 eV too low (13%), and its 0/−1 level 0.92 eV too high (28%). Against 46 measured levels of main-group defects in bulk crystals, placed in the middle of such stacks' channels, HSE06 gave a value for 43, and was 0.13 eV off on average (7% of the gap). That missed our marks, but beat predicting no change between like cases. Against 24 measured levels of transition metals placed likewise, HSE06 was 0.18 eV off on average (13% of the gap). That passed our check. Against 9 measured levels in insulators, which are less surely assigned, HSE06 gave a value for 7, and was 0.54 eV off on average (8% of the insulator's calculated gap), mostly too low. That missed our marks, but beat predicting no change between like cases. Against 36 measured valence offsets at insulators, HSE06 was 0.73 eV off on average (36% of their size), mostly too low. That missed our marks, but beat predicting no change between like cases. HSE06's isotropic hyperfine couplings were a median of 22% from 9 measured ones. That missed our marks, but beat predicting no change between like cases."], "members": [{"member": "0.4 Å into the 4H-SiC from interface 2, the C face, (000-1), of 4H-SiC under SiO₂ (at C8, which was bonded to four Si)", "note": "In HSE06 these atoms have left their sites in the clean stack, by up to 2.0 Å: in charge +2 and −2, Si209. The energies and levels of such a charge include that rearrangement. A cell of twice the area moves HSE06's energy of charge −2 by +0.31 eV, so the values aren't converged to better than that.", "HSE06": 10.88, "HISS": 11.94, "r²SCAN": 10.06}, {"member": "3.0 Å into the 4H-SiC from interface 2, the C face, (000-1), of 4H-SiC under SiO₂ (at C35, which was bonded to four Si)", "note": "In HSE06 these atoms have left their sites in the clean stack, by up to 1.8 Å: in charge +2, Si20. The energies and levels of such a charge include that rearrangement.", "HSE06": 9.81, "HISS": 10.67, "r²SCAN": 8.84}], "agreement": {"margin": 0.05, "all methods": {"on_each_member's_sign": {"agree": 2, "disagree": 0}, "on_each_pair's_order": {"agree": 1, "disagree": 0}}, "HISS against HSE06": {"on_each_member's_sign": {"agree": 2, "disagree": 0}, "on_each_pair's_order": {"agree": 1, "disagree": 0}, "mean_difference": 0.96, "mean_absolute_difference_as_percent_of_the_mean_size": 9.3, "mean_absolute_difference_in_changes_between_members_as_percent_of_their_mean_size": 18.7}, "r²SCAN against HSE06": {"on_each_member's_sign": {"agree": 2, "disagree": 0}, "on_each_pair's_order": {"agree": 1, "disagree": 0}, "mean_difference": -0.895, "mean_absolute_difference_as_percent_of_the_mean_size": 8.7, "mean_absolute_difference_in_changes_between_members_as_percent_of_their_mean_size": 14.0}}}]}